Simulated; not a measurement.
{"reaction": "Ti(nBu)Cl3 → TiHCl3 + C4H8", "what": "β-Hydride elimination from nBu in butyltrichlorotitanium, in the gas", "ligands": {"nBu": "butyl"}, "about": "Each species is calculated as one uncharged molecule in vacuum, in its lowest form found, whatever its form in a real solid, liquid or vapour. Molecules are chosen to fill series, and some have never been made.", "series": ["β-Hydride elimination from nBu in M(nBu)Cl3, in the gas", "β-Hydride elimination from X in TiCl3X, in the gas"], "method": {"program": "The DFT code, in Gaussian basis sets, with all electrons and scalar relativity (X2C).", "structures": "Shapes, conformers and spins were searched with the learned potential OrbMol-v2. The lowest few of each spin were then relaxed in PBE0-D3(BJ), which also gave the harmonic vibrations. That used x2c-TZVPPall on C and H, and the energies' basis on other atoms.", "energies": "Single points on those structures, each with a search for lower electronic states, in x2c-TZVPPall (quadruple zeta from K on) with added diffuse functions, and with no counterpoise correction. Open shells are unrestricted, and so is a singlet where that lowers it. Each species has the spin that is lowest in ωB97M-V, which is the main method. ωB97M(2) is a double hybrid.", "CCSD(T)": "On restricted Hartree–Fock orbitals, in x2c-TZVPPall, plus MP2's change on going to x2c-QZVPPall with added diffuse functions. Hf to Hg instead have cc-pwCVTZ-PP and cc-pwCVQZ-PP, with core potentials. The valence is correlated, with any shells just under it, and the rest is frozen. It isn't extrapolated to a complete basis.", "thermal_terms": "An ideal gas at 1 bar, of rigid rotors with PBE0-D3(BJ)'s unscaled harmonic vibrations. The entropy of modes under about 100 cm⁻¹ is damped by Grimme's formula. Only one conformer counts, so entropies and free energies of floppy molecules are rough. All the methods share these terms, and the spin–orbit shift.", "charges_and_bond_orders": "Intrinsic charges and spin populations come from the DFT code's own form of intrinsic atomic orbitals, and bond orders are Wiberg–Mayer indices in similar orbitals.", "spin_orbit_coupling": "Only degenerate radicals' first-order lowering is counted, from their PBE0 orbitals, or for a free atom from the DFT code's built-in PBE atom."}, "check_against_measurements": "This kind of step is unchecked, as the check had no such case. On 16 measured enthalpies of reductive elimination (of H2, CH4, SiH4 or a halogen, mostly from groups 13 and 14), ωB97M-V is off by a mean of 11 kJ/mol (3.7%), and passes the marks that were set beforehand.", "check_of_the_search": "Of 139 random reactions that were searched again, with 2.5 times the effort and other random starts, 0 of 263 species and 2 of 32 saddles came out over 4 kJ/mol lower. The largest fall in a barrier was 41 kJ/mol (13%). The reaction enthalpies moved by a mean of 0.1 kJ/mol (0.04%). That leaves out 1 whose repeat hadn't ended.", "products_less_reactants": {"enthalpy_at_298_K_kJ_per_mol": {"ωB97M-V": 137.1, "PBE0-D3(BJ)": 153.9, "r²SCAN-D4": 149.4, "ωB97M(2)": 144.5, "CCSD(T)": 144.0}, "agreement": "The 5 values agree on its sign. They span 17 kJ/mol, or 12% of ωB97M-V's.", "its_parts_kJ_per_mol": {"ωB97M-V electronic energy": 152.7, "spin–orbit shift": 0.0, "PBE0-D3(BJ) zero-point energy": -15.1, "heating to 298 K": -0.5}, "PBE0-D3(BJ)_entropy_at_298_K_J_per_mol_K": 163, "ωB97M-V_Gibbs_energy_at_1_bar_kJ_per_mol": {"298 K": 88, "500 K": 52, "700 K": 16}, "D3(BJ)_dispersion's_part_of_PBE0's_value_kJ_per_mol": 14.1}, "barrier": {"path": "One step, in the reactant's spin, in which a hydrogen moves from the ligand's β carbon to the centre, through a four-membered ring. No other mechanism was searched, and one may be faster.", "search": "It's the lowest found in 24 tries with the learned potential OrbMol-v2, refined in PBE0-D3(BJ). It was followed downhill to both sides in PBE0-D3(BJ) too. ", "check_against_measurements": "This reaction counts as unchecked, as the check had too few cases like it. A check on 9 measured activation energies (of β-hydride elimination from alkyls of B, Al and Ga, and of the decay of SiH4, Si2H6 and GeH4) missed its marks, as only 5 gave a saddle in PBE0. With ωB97M-V added for such saddles, 9 of the same cases give one, and ωB97M-V is off by a mean of 10 kJ/mol (6.3%), and most on Si2H6, whose saddle lies under its products. Its changes between like molecules are 83% off, and too few are clear for a verdict.", "notes": ["In enthalpy the saddle lies below the separate products, so parting those takes more than this barrier."], "from_the_separate_reactants_to_the_saddle_without_tunnelling": {"enthalpy_at_298_K_kJ_per_mol": {"ωB97M-V": 122.5, "PBE0-D3(BJ)": 128.2, "r²SCAN-D4": 127.3, "ωB97M(2)": 125.2, "CCSD(T)": 124.5}, "agreement": "The 5 values agree on its sign. They span 6 kJ/mol, or 5% of ωB97M-V's.", "its_parts_kJ_per_mol": {"ωB97M-V electronic energy": 133.3, "spin–orbit shift": 0.0, "PBE0-D3(BJ) zero-point energy": -8.6, "heating to 298 K": -2.2}, "PBE0-D3(BJ)_entropy_at_298_K_J_per_mol_K": -14, "ωB97M-V_Gibbs_energy_at_1_bar_kJ_per_mol": {"298 K": 127, "500 K": 128, "700 K": 130}, "D3(BJ)_dispersion's_part_of_PBE0's_value_kJ_per_mol": -6.0}, "saddle_in_PBE0-D3(BJ)": {"imaginary_wavenumber_cm⁻¹": 95, "breaking": [{"bond": "C–H", "length_Å": 1.977, "order": 0.13}, {"bond": "Ti–C", "length_Å": 2.479, "order": 0.28}], "forming": [{"bond": "Ti–H", "length_Å": 1.664, "order": 0.73}], "moving_hydrogen's_intrinsic_charge_e": -0.17, "centre's_intrinsic_charge_e": 1.16, "atoms_Å": "Ti 0.000 0.000 0.000; C -3.130 0.938 2.114; C -1.832 1.328 2.792; C -0.667 0.425 2.528; C -0.749 -0.886 2.190; H -3.017 0.922 1.027; H -3.478 -0.047 2.428; H -3.914 1.655 2.356; H -1.964 1.330 3.882; H -1.556 2.350 2.527; H 0.300 0.809 2.841; H -0.364 1.394 0.832; H -1.703 -1.353 1.988; H 0.114 -1.534 2.276; Cl 0.321 1.452 -1.616; Cl 2.017 -0.778 0.417; Cl -1.572 -1.315 -0.830"}}, "rates": {"method": "Transition-state theory for this one path, with no tunnelling or recrossing. It's capped where the step or its reverse would outrun the collisions of hard spheres 5 Å across. It's the forward rate alone, in the high-pressure limit, so a small molecule at a reactor's pressure can be far slower, and a surface far faster. The rates aren't checked against measurements, and an error of 10 kJ/mol changes one 8-fold at 300 °C. The methods share their entropies, whose error can be tenfold too, and isn't in the spread.", "200 °C": {"log10_of_the_rate_per_s": {"ωB97M-V": -1.2, "PBE0-D3(BJ)": -1.8, "r²SCAN-D4": -1.7, "ωB97M(2)": -1.5, "CCSD(T)": -1.4}, "spread_across_methods_in_powers_of_ten": 0.6, "in_ωB97M-V": {"set_by": "the saddle", "ΔH_kJ_per_mol": 122, "log10_of_the_prefactor_of_exp(−ΔH/RT)_per_s": 12.3}}, "300 °C": {"log10_of_the_rate_per_s": {"ωB97M-V": 1.3, "PBE0-D3(BJ)": 0.8, "r²SCAN-D4": 0.9, "ωB97M(2)": 1.1, "CCSD(T)": 1.1}, "spread_across_methods_in_powers_of_ten": 0.5, "in_ωB97M-V": {"set_by": "the saddle", "ΔH_kJ_per_mol": 122, "log10_of_the_prefactor_of_exp(−ΔH/RT)_per_s": 12.4}}, "400 °C": {"log10_of_the_rate_per_s": {"ωB97M-V": 3.1, "PBE0-D3(BJ)": 2.6, "r²SCAN-D4": 2.7, "ωB97M(2)": 2.9, "CCSD(T)": 2.9}, "spread_across_methods_in_powers_of_ten": 0.4, "in_ωB97M-V": {"set_by": "the saddle", "ΔH_kJ_per_mol": 121, "log10_of_the_prefactor_of_exp(−ΔH/RT)_per_s": 12.5}}}, "species": [{"species": "Ti(nBu)Cl3", "name": "butyltrichlorotitanium", "formula": "C4H9Cl3Ti", "spin": "singlet", "starts_relaxed": {"by the learned potential": 32, "by DFT, until clearly higher": 3}, "in_PBE0-D3(BJ)": {"bonds_to_the_centre": [{"ligand": "nBu", "count": 1, "distances_Å": {"Ti–C": 2.02}, "bond_order": 0.94, "relaxed_force_constant_N_per_m": 207, "ligand's_intrinsic_charge_e": -0.18}, {"ligand": "Cl", "count": 3, "distances_Å": {"Ti–Cl": 2.183}, "bond_order": 1.01, "relaxed_force_constant_N_per_m": 246, "ligand's_intrinsic_charge_e": -0.35}], "angles_degrees": {"C–Ti–Cl": [105], "Cl–Ti–Cl": [114]}, "centre's_charge_e": {"intrinsic": 1.24, "Bader": 2.0}, "dipole_moment_D": 2.34, "highest_filled_level_eV": -8.13, "orbital_gap_eV": 5.21, "zero_point_energy_kJ_per_mol": 328.2, "entropy_at_298_K_J_per_mol_K": 465, "strongest_harmonic_infrared_bands_[cm⁻¹,km/mol]": [[466, 53], [504, 142], [541, 92], [3046, 62], [3120, 73]], "atoms_Å": "Ti 0.000 0.000 0.000; C -2.963 3.348 3.257; C -2.236 2.017 3.197; C -1.589 1.767 1.838; C -0.853 0.440 1.777; H -2.278 4.179 3.071; H -3.755 3.398 2.505; H -3.422 3.508 4.234; H -2.932 1.200 3.416; H -1.465 1.977 3.973; H -0.897 2.586 1.617; H -2.362 1.802 1.065; H -1.516 -0.415 1.967; H -0.023 0.387 2.494; Cl 1.400 1.635 -0.360; Cl 0.971 -1.931 0.309; Cl -1.667 -0.065 -1.408"}}, {"species": "TiHCl3", "name": "trichlorohydridotitanium", "formula": "HCl3Ti", "spin": "singlet", "starts_relaxed": {"by the learned potential": 16, "by DFT, until clearly higher": 3}, "in_PBE0-D3(BJ)": {"bonds_to_the_centre": [{"ligand": "H", "count": 1, "distances_Å": {"Ti–H": 1.659}, "bond_order": 0.88, "relaxed_force_constant_N_per_m": 193, "ligand's_intrinsic_charge_e": -0.21}, {"ligand": "Cl", "count": 3, "distances_Å": {"Ti–Cl": 2.163}, "bond_order": 1.07, "relaxed_force_constant_N_per_m": 265, "ligand's_intrinsic_charge_e": -0.32}], "angles_degrees": {"Cl–Ti–Cl": [115, 116], "Cl–Ti–H": [103]}, "centre's_charge_e": {"intrinsic": 1.16, "Bader": 1.99}, "dipole_moment_D": 0.17, "highest_filled_level_eV": -9.65, "orbital_gap_eV": 6.21, "zero_point_energy_kJ_per_mol": 27.7, "entropy_at_298_K_J_per_mol_K": 336, "strongest_harmonic_infrared_bands_[cm⁻¹,km/mol]": [[114, 4], [404, 9], [452, 59], [573, 292], [1842, 123]], "atoms_Å": "Ti 0.000 0.000 0.000; H 0.394 -1.609 0.091; Cl 0.156 0.405 -2.119; Cl 1.512 0.925 1.239; Cl -2.007 0.037 0.805"}}, {"species": "C4H8", "name": "1-butene", "formula": "C4H8", "smiles": "C=CCC", "spin": "singlet"}], "run_times": ["search over shapes, conformers and spins, with the learned potential OrbMol-v2, 3 runs (5 to 17 atoms): 27 to 93 s each on 4 vCPUs (AMD EPYC).", "PBE0-D3(BJ) relaxations and vibrations, in the DFT code (17 atoms): 351 s on 8 vCPUs (AMD EPYC).", "single points in four functionals, with PBE0's charges and bond orders, in the DFT code, 2 runs (17 atoms): 269 to 370 s each on 8 vCPUs (AMD EPYC).", "PBE0-D3(BJ) relaxations and vibrations, in the DFT code, 2 runs (5 to 12 atoms): 38 to 128 s each on 4 vCPUs (AMD EPYC).", "single points in four functionals, with PBE0's charges and bond orders, in the DFT code, 2 runs (5 to 12 atoms): 33 to 40 s each on 4 vCPUs (AMD EPYC).", "CCSD(T) in a triple-zeta basis, and MP2 in a quadruple-zeta one, in the DFT code, 2 runs (17 atoms): 641 to 671 s each on 16 vCPUs (AMD EPYC).", "CCSD(T) in a triple-zeta basis, and MP2 in a quadruple-zeta one, in the DFT code, 2 runs (5 to 12 atoms): 16 to 26 s each on 8 vCPUs (AMD EPYC).", "search for the saddle point, with the learned potential OrbMol-v2 (17 atoms): 388 s on 4 vCPUs (AMD EPYC).", "PBE0-D3(BJ) saddle search and vibrations, in the DFT code (17 atoms): 650 s on 8 vCPUs (AMD EPYC)."]}